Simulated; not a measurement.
{"formula": "CaBi2O4", "space_group": "C2/c", "property": "point defect", "of": {"defect": "interstitial Bi"}, "method": {"name": "HSE06 supercell at one k-point, with the atoms held where r²SCAN left them after a search in PBEsol, and corrected for its size", "program": "VASP 6.6.1, with our DFT code for the band gap and the permittivities, and pydefect 0.10.1 for the correction", "known_error": "This sort of defect wasn't checked systematically, but donors' levels deeper than 0.1 eV were 0.3 eV from measured ones on average, and anion vacancies' 0.5 eV."}, "notes": ["Charges from +4 to −3 were calculated, in a supercell of 56 atoms whose images lie 10.2 Å apart. There, at one mean-value k-point, away from Γ, VASP relaxed 42 defect structures with PBEsol, and then, with r²SCAN, the best at each charge that the defect held. A relaxation stops, often at its first step in the second functional, once it is predicted to gain under 4 meV more in the first or 8 meV in the second, and that gain is counted. One that runs out of steps may have up to 50 meV left. The size correction (after Kumagai and Oba) uses a static permittivity of 8 to 23 by axis.", "Each charge's spin was chosen in PBEsol, at a k-point that splits degenerate levels, so a higher one may be the true one. Only its likeliest places were calculated, so a lower one may have been missed. Only the nearest neighbours are listed, so longer bonds may be left out.", "The remaining notes are on the crystal's structure and ground state.", "With spin–orbit coupling a gap in r²SCAN is usually too narrow, so it needn't be nearer the real one than the gap without."], "caution": "Some of these results are doubtful; see the notes after them.", "values": {"host_band_gap_eV": 3.67, "stable_charges": [4, 3, 1, -1, -3], "further_charges_may_be_stable": true, "transition_levels": [{"charges": "+4/+3", "above_valence_band_eV": 0.29, "below_conduction_band_eV": 3.38}, {"charges": "+3/+1", "above_valence_band_eV": 2.28, "below_conduction_band_eV": 1.39}, {"charges": "+1/-1", "above_valence_band_eV": 2.37, "below_conduction_band_eV": 1.3}, {"charges": "-1/-3", "above_valence_band_eV": 3.23, "below_conduction_band_eV": 0.44}]}, "structure": {"cell": {"a": 16.814, "b": 11.64, "c": 12.342, "beta": 125.02}, "sites": [["Ca", "8f", 0.0469, 0.1007, 0.4188], ["Ca", "8f", 0.2066, 0.2129, 0.3365], ["Bi", "8f", 0.0624, 0.4065, 0.4395], ["Bi", "8f", 0.0844, 0.26, 0.9888], ["Bi", "8f", 0.1472, 0.0976, 0.7683], ["Bi", "8f", 0.1911, 0.4618, 0.7844], ["O", "8f", 0.004, 0.1069, 0.9242], ["O", "8f", 0.0597, 0.3657, 0.6054], ["O", "8f", 0.0644, 0.2834, 0.1392], ["O", "8f", 0.1019, 0.062, 0.2844], ["O", "8f", 0.1452, 0.2722, 0.4532], ["O", "8f", 0.1873, 0.0826, 0.6356], ["O", "8f", 0.2002, 0.4899, 0.6216], ["O", "8f", 0.2239, 0.1844, 0.1595]], "relaxed_in": "r²SCAN", "starting_structure": "a calculated one from the Materials Project"}, "ground_state": {"method": "r²SCAN", "program": "our DFT code", "energy_above_hull_meV_per_atom": 0, "magnetic_order": "none"}, "notes_on_the_results": {"notes": ["VASP then ran HSE06 on nine of the defect's structures and on the perfect cell, with the atoms held. Those are the states that were stable in r²SCAN or might become so, and the hybrid hasn't tested any other charge. The valence-band top is the perfect cell's highest level, moved by r²SCAN's step from its k-point to the true top, and the gap of 3.7 eV is HSE06's by our DFT code. These values leave out spin–orbit coupling, which narrows the ground state's gap by 0.12 eV.", "As the Fermi level rises through the gap, the defect's charge goes from +4 to +3, then +1, then −1, then −3. (+4/+3) lies 0.29 eV above the valence-band top and 3.38 eV below the conduction-band bottom. (+3/+1) lies 2.28 eV above the valence-band top and 1.39 eV below the conduction-band bottom. It takes more than one electron at once, but there the charge +2 lies 0.04 eV higher, so near that a negative U isn't shown. (+1/−1) lies 2.37 eV above the valence-band top and 1.30 eV below the conduction-band bottom. It takes more than one electron at once, but there the charge 0 lies 0.10 eV higher, so near that a negative U isn't shown. (−1/−3) lies 3.23 eV above the valence-band top and 0.44 eV below the conduction-band bottom. It takes more than one electron at once, but there the charge −2 lies 0.06 eV higher, so near that a negative U isn't shown.", "At a charge of +3, it has 5 O at 2.12 to 2.52 Å, and one Ca atom has moved 3.6 Å away from it. At a charge of +4, with one unpaired electron and 71% of the atoms' spin on three O and one Bi, it has 5 O at 2.09 to 2.30 Å, and one Ca atom has moved 3.7 Å away from it. At a charge of +1, it has 2 O at 2.10 to 2.12 Å, and one Bi atom has moved 1.5 Å away from it. At a charge of −1, it has 2 O at 2.45 to 2.49 Å and 1 Bi at 2.94 Å, and one O atom has moved 1.2 Å off its site. At a charge of −3, it has 4 Bi at 2.85 to 3.31 Å and 2 O at 2.88 to 3.23 Å, and one O atom has moved 1.4 Å off its site.", "At a charge of −3, HSE06 leaves a force of 0.9 eV/Å, net of any in the perfect cell, on an atom, so that state might gain up to some tenths of an eV by relaxing.", "Where this defect's charge is +2, an atom has left its site, or a carrier lies some way off, so the defect has no clear centre. The size correction's point charge is then put at whichever of several places, among the defect's parts, makes the correction largest. One point charge describes so extended a defect only roughly, so that energy and its levels are less sure.", "At a charge of −1 at least one starting structure didn't settle, or rearranged the whole cell, and is left out. That near the valence-band top, and at so high a charge, (+4/+3) may not lie in the gap at all, given the error of the correction for the cell's size. At charges of −1, −2 and −3, besides the usual starting structures, two of the structures began with this Bi in the void that it takes at a charge of +1, and two in other voids that were used for the positive charges. At least one such run didn't settle, or rearranged the whole cell, and is left out. In PBEsol and r²SCAN together, no such starting structure gave a clearly lower state that holds its charge. At −3, r²SCAN relaxed more than one structure, and the first was kept unless another lay over 0.05 eV lower, both with and without the size correction. At charges of +3, +1, −1 and −3, eleven of the structures began with this Bi exchanged with a nearby Ca, or in a further void, between cations. Low-lying results were relaxed at neighbouring charges too. At least one of those runs didn't settle, or rearranged the whole cell, and is left out. The promising ones were relaxed with r²SCAN too, and were to count only where they lay over 0.05 eV below the best other structure. In VASP's runs with r²SCAN, those led to a lower structure than the rest of the search did, by 0.16 eV at +3. Only those structures led to a state that holds a charge of +4. At +3 the hybrid was run both on the best of those structures and on the best other one, and took the lower by its own energies. At +4 and +3 this Bi has taken the place of one Ca, and lies 0.19 to 0.25 Å from that site. So the defect is there really Bi on Ca's site, with an interstitial Ca 3.48 Å away. At +4 that Ca has 5 O at 2.22 to 2.71 Å. No barrier between the forms was calculated, so a higher one may persist, with other levels. Not every stable charge has that form, and a level between two forms holds only in equilibrium, since the atoms have to change places. At +3 a structure with this Bi on Ca's site and one with it as an ordinary interstitial are about equally low, so which of them the defect takes is uncertain. Once this Bi has the site of one Ca, and that atom lies about 3.9 Å away or more, the two are taken as separate defects, and aren't counted here. Those may together cost less.", "In the study in r²SCAN, the last hole at a charge of +4 is bound hardly more deeply, if at all, than one that traps itself in the perfect crystal, which gains 0.61 eV with its self-interaction avoided. So it may belong or pass to the host, and that charge may not be stable. In such a compound of Bi, HSE06's gap may be too wide as well as too narrow, and the levels' depths err with it.", "The remaining notes are on the crystal's structure and ground state.", "Learned potentials relaxed some other structures of this formula and put them higher, and DFT didn't calculate them, so one may still be lower.", "The ground state's band edges weren't searched for again with spin–orbit coupling, so its gap with that may be too wide.", "Without spin–orbit coupling, a wide gap in r²SCAN of an oxide of Bi is typically within about 10% of the measured edge of absorption."]}, "run_times": {"this_property": ["Our DFT code, r²SCAN single point (56 atoms, 12 k-points): 10 s on 16 vCPUs (AMD EPYC).", "Our DFT code, HSE06 single point with band energies (56 atoms, 9 k-points, bands at 1 k-point): 4.9 min on 32 vCPUs (AMD EPYC).", "Our DFT code, r²SCAN single point with band energies (56 atoms, 3×3×3 k-mesh, bands at 4 k-points): 23 s on 16 vCPUs (AMD EPYC).", "Our DFT code, r²SCAN DFPT Γ-point phonons, permittivity and Born charges with their ground state (56 atoms, 12 k-points, further k-points of its own for the field's response): 6.2 min on 16 vCPUs (AMD EPYC).", "pydefect, finite-size charge corrections, 58 runs: 2 to 4 s each on 4 vCPUs, summing to 2.6 min.", "Its runs, timed or not, include those on the perfect crystal, and the semilocal search for the defect's structures."]}}